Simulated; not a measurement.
{"material": "amorphous In₀.₇Ti₀.₃O₁.₆₅ on 4H-SiC", "family": "amorphous insulators on GaN and silicon carbide", "design": {"channel": "4H-SiC", "host": "In", "guest": "Ti", "share": 0.3, "nitrogen": 0}, "what": "one cell of amorphous In₀.₇Ti₀.₃O₁.₆₅", "formula": "In30Ti13O71", "method": "Quenched from the melt with the learned potential PET-MAD, which also gave the vibrations, and relaxed with its cell in r²SCAN (our DFT code). The gap with vibrations is from one snapshot, so its difference from the gap at rest is noisy. A gap is at Γ. It passes over one filled level for every 20 anions, and up to as many empty ones that are spread over fewer than ten atoms. The optical permittivity is from r²SCAN in VASP.", "check_against_measurements": {"summary": "Barriers for holes were compared with 18 photoemission values from three groups, mostly of simple oxides on GaN. A change of insulator within one group's values was 0.63 eV off, against 1.03 eV for predicting no change, but among the metal oxides alone it was hardly better than predicting no change. Barriers for electrons failed the same check (1.6 eV off, no better than no change), and oxynitrides, the interface's own dipole and the other properties are unchecked.", "properties": {"barrier for holes": {"bar": "missed, with an error in a change of 0.63 eV, where 0.5 was allowed and predicting no change gives 1.03", "least_change_taken_as_resolved": "0.65 eV"}}, "failed": {"barrier for electrons": "an error in a change of 1.63 eV, against a bar of 0.50 and 1.60 for predicting no change"}}, "known_limit": "Against 12 measured cases on GaN and SiC, ten of this method's conduction edges were within about 0.8 eV, as often high as low. MgO's was about 3 eV too low, and that of an oxide of Al and Ti 1.5 eV too high. So a change in the barrier for electrons between insulators was no better than predicting none.", "caveats": ["By our own rule, a cell is partly crystallised if its cations' strongest Bragg peak is over half a perfect crystal's. Glassy ones have 0.15 to 0.4 of it, and some lie between.", "The hybrid's gaps of these glasses can miss those of real films by about 2 eV either way. Silica's is 9.9 eV against a measured 8.9 (Afanas'ev and Stesmans, 2000), and MgO's barriers on GaN are 2.3 eV for holes and 0.1 for electrons, against a measured 1.2 and 2.8 (Supardan and colleagues, 2019)."], "quench_ps": 15.3, "partly_crystallised": false, "density_g_cm3": 5.797, "optical_permittivity_zz": 4.535, "gap_ev": {"r2scan": 2.078, "hse06": 3.067, "dielectric_dependent_pbe0": 3.527, "dielectric_dependent_pbe0_with_vibrations": 3.364}, "cations": {"In": {"anions_around": 5.6, "median_bond_angstrom": 2.166}, "Ti": {"anions_around": 5.308, "median_bond_angstrom": 1.91}}, "largest_force_left_ev_angstrom": 0.045, "structure_from_learned_potential": {"lattice_angstrom": [[11.479, 0.0, 0.0], [0.0, 11.479, 0.0], [0.0, 0.0, 11.479]], "sites_fractional": [["O", 0.1919, 0.7622, 0.7054], ["O", 0.5445, 0.8121, 0.4041], ["O", 0.0584, 0.7258, 0.9058], ["In", 0.4107, 0.6187, 0.9448], ["O", 0.2226, 0.0298, 0.4325], ["Ti", 0.2385, 0.0694, 0.587], ["In", 0.915, 0.4584, 0.7202], ["O", 0.9161, 0.8198, 0.0856], ["Ti", 0.6327, 0.0381, 0.1297], ["Ti", 0.5603, 0.3482, 0.1148], ["O", 0.431, 0.7179, 0.1048], ["O", 0.6091, 0.2, 0.1531], ["O", 0.2549, 0.9067, 0.9938], ["O", 0.9294, 0.0943, 0.5541], ["O", 0.7157, 0.3414, 0.9017], ["Ti", 0.6216, 0.9404, 0.4312], ["In", 0.2386, 0.5808, 0.656], ["Ti", 0.703, 0.2606, 0.7608], ["O", 0.9424, 0.2361, 0.0976], ["In", 0.0074, 0.7574, 0.7342], ["O", 0.5419, 0.5093, 0.0355], ["In", 0.9363, 0.0889, 0.2103], ["In", 0.0753, 0.1876, 0.9655], ["In", 0.5211, 0.7414, 0.7061], ["O", 0.4153, 0.7863, 0.8588], ["O", 0.5515, 0.3746, 0.2823], ["O", 0.4047, 0.2669, 0.4117], ["O", 0.6304, 0.6702, 0.5721], ["In", 0.0748, 0.8717, 0.0207], ["O", 0.4235, 0.0137, 0.133], ["O", 0.1694, 0.6249, 0.4943], ["O", 0.6165, 0.0307, 0.3012], ["In", 0.0505, 0.3689, 0.2161], ["O", 0.6134, 0.8666, 0.1054], ["O", 0.2815, 0.8154, 0.3459], ["O", 0.5895, 0.9142, 0.7206], ["Ti", 0.4788, 0.0316, 0.6631], ["O", 0.3905, 0.3735, 0.1522], ["In", 0.1237, 0.9062, 0.3173], ["O", 0.2819, 0.4172, 0.6002], ["O", 0.7686, 0.8848, 0.4717], ["In", 0.9108, 0.2679, 0.4834], ["O", 0.7843, 0.11, 0.7937], ["O", 0.7428, 0.5325, 0.735], ["O", 0.3846, 0.6895, 0.5902], ["Ti", 0.2751, 0.0631, 0.1117], ["In", 0.2845, 0.6916, 0.2141], ["In", 0.1586, 0.3261, 0.6991], ["In", 0.7375, 0.4305, 0.327], ["O", 0.1094, 0.0074, 0.1568], ["O", 0.95, 0.62, 0.6415], ["O", 0.0697, 0.8663, 0.4984], ["In", 0.666, 0.5262, 0.8939], ["O", 0.517, 0.4727, 0.5119], ["In", 0.605, 0.6484, 0.1551], ["In", 0.9668, 0.0676, 0.7464], ["O", 0.7617, 0.8874, 0.9009], ["O", 0.4809, 0.2781, 0.9762], ["O", 0.7854, 0.0234, 0.1242], ["O", 0.1235, 0.3538, 0.0342], ["O", 0.0328, 0.2362, 0.796], ["O", 0.71, 0.6734, 0.9952], ["O", 0.5638, 0.1483, 0.7668], ["O", 0.265, 0.1694, 0.2179], ["In", 0.2418, 0.7968, 0.5229], ["In", 0.8531, 0.3781, 0.0286], ["O", 0.5617, 0.0595, 0.524], ["O", 0.117, 0.7521, 0.1827], ["O", 0.7201, 0.4207, 0.1415], ["O", 0.2627, 0.5445, 0.007], ["O", 0.9245, 0.6849, 0.3818], ["Ti", 0.4189, 0.1829, 0.863], ["O", 0.9303, 0.4309, 0.3452], ["In", 0.4336, 0.3304, 0.5928], ["O", 0.7621, 0.7296, 0.2135], ["Ti", 0.7622, 0.8182, 0.0469], ["O", 0.2688, 0.1603, 0.9813], ["O", 0.0218, 0.2134, 0.328], ["Ti", 0.9276, 0.942, 0.5067], ["O", 0.6278, 0.5915, 0.3283], ["O", 0.3746, 0.158, 0.6357], ["O", 0.1534, 0.0143, 0.7089], ["Ti", 0.6567, 0.5033, 0.6022], ["O", 0.7706, 0.497, 0.4978], ["In", 0.2626, 0.8982, 0.808], ["O", 0.8188, 0.3018, 0.6656], ["O", 0.5945, 0.3517, 0.6762], ["In", 0.0044, 0.5528, 0.4766], ["O", 0.9171, 0.4802, 0.8985], ["In", 0.0817, 0.546, 0.9537], ["O", 0.3573, 0.9336, 0.6168], ["O", 0.0216, 0.0205, 0.9205], ["O", 0.1342, 0.4945, 0.7807], ["O", 0.9203, 0.9014, 0.6758], ["O", 0.5156, 0.5826, 0.8003], ["In", 0.2989, 0.3582, 0.9964], ["In", 0.4508, 0.8875, 0.0089], ["In", 0.2034, 0.209, 0.3802], ["In", 0.5755, 0.2018, 0.3591], ["O", 0.9497, 0.9665, 0.3401], ["In", 0.4832, 0.6384, 0.4429], ["O", 0.394, 0.0258, 0.829], ["O", 0.0134, 0.3929, 0.5764], ["Ti", 0.6758, 0.0004, 0.8365], ["O", 0.7456, 0.2586, 0.3943], ["O", 0.3206, 0.3005, 0.8133], ["O", 0.5887, 0.0365, 0.9649], ["Ti", 0.3746, 0.4035, 0.3051], ["In", 0.9424, 0.6776, 0.2019], ["O", 0.1614, 0.2066, 0.5595], ["O", 0.3765, 0.5662, 0.3101], ["In", 0.7479, 0.7075, 0.4107], ["O", 0.2126, 0.3853, 0.3131], ["O", 0.985, 0.5202, 0.1203]]}, "structure_after_r2scan": {"lattice_angstrom": [[11.197, 0.091, -0.282], [0.091, 11.737, -0.383], [-0.282, -0.383, 11.36]], "sites_fractional": [["O", 0.2016, 0.7654, 0.722], ["O", 0.5578, 0.8114, 0.3854], ["O", 0.0544, 0.7249, 0.9084], ["In", 0.3895, 0.6469, 0.9428], ["O", 0.2386, 0.0472, 0.4011], ["Ti", 0.2169, 0.0594, 0.5696], ["In", 0.8756, 0.4614, 0.7079], ["O", 0.9002, 0.8027, 0.0747], ["Ti", 0.6666, 0.0432, 0.1268], ["Ti", 0.5601, 0.3324, 0.1232], ["O", 0.4438, 0.7251, 0.1147], ["O", 0.6198, 0.1962, 0.1642], ["O", 0.2568, 0.9047, 0.0034], ["O", 0.9183, 0.0846, 0.5649], ["O", 0.7146, 0.3398, 0.8963], ["Ti", 0.6253, 0.946, 0.4224], ["In", 0.2789, 0.5687, 0.6682], ["Ti", 0.6997, 0.2444, 0.7608], ["O", 0.9527, 0.2632, 0.0979], ["In", 0.0133, 0.749, 0.7333], ["O", 0.4932, 0.4928, 0.0129], ["In", 0.9595, 0.1072, 0.2203], ["In", 0.0868, 0.2043, 0.971], ["In", 0.5306, 0.7438, 0.7161], ["O", 0.4358, 0.8006, 0.8714], ["O", 0.5674, 0.3668, 0.2971], ["O", 0.4141, 0.2576, 0.4081], ["O", 0.6263, 0.6682, 0.5689], ["In", 0.0604, 0.8723, 0.024], ["O", 0.4082, 0.0248, 0.1618], ["O", 0.1666, 0.6169, 0.5236], ["O", 0.6441, 0.0295, 0.2968], ["In", 0.0675, 0.3777, 0.2132], ["O", 0.6365, 0.879, 0.1084], ["O", 0.2885, 0.7879, 0.3596], ["O", 0.5889, 0.9145, 0.7034], ["Ti", 0.4672, 0.0283, 0.6494], ["O", 0.3966, 0.3593, 0.1647], ["In", 0.1426, 0.9076, 0.3179], ["O", 0.2727, 0.4008, 0.5984], ["O", 0.7726, 0.889, 0.4699], ["In", 0.9256, 0.2485, 0.5015], ["O", 0.7832, 0.0981, 0.8012], ["O", 0.7062, 0.5429, 0.739], ["O", 0.3915, 0.6943, 0.5906], ["Ti", 0.2626, 0.0666, 0.1097], ["In", 0.2835, 0.685, 0.2025], ["In", 0.1519, 0.3299, 0.7062], ["In", 0.7519, 0.4221, 0.3298], ["O", 0.1089, 0.9987, 0.1618], ["O", 0.9298, 0.6166, 0.6452], ["O", 0.1071, 0.9094, 0.5055], ["In", 0.6065, 0.4905, 0.8692], ["O", 0.4853, 0.4727, 0.4958], ["In", 0.6024, 0.6103, 0.1523], ["In", 0.9714, 0.0611, 0.7545], ["O", 0.7371, 0.8659, 0.8921], ["O", 0.4927, 0.2652, 0.982], ["O", 0.818, 0.0507, 0.1122], ["O", 0.1461, 0.3713, 0.0279], ["O", 0.037, 0.2327, 0.7983], ["O", 0.6681, 0.6468, 0.9813], ["O", 0.5602, 0.146, 0.7642], ["O", 0.204, 0.1939, 0.1852], ["In", 0.2356, 0.7828, 0.5362], ["In", 0.8536, 0.4004, 0.024], ["O", 0.564, 0.0644, 0.5166], ["O", 0.1118, 0.7616, 0.1861], ["O", 0.7054, 0.4313, 0.135], ["O", 0.2564, 0.5811, 0.0383], ["O", 0.9322, 0.7029, 0.3961], ["Ti", 0.4095, 0.1741, 0.8712], ["O", 0.9359, 0.462, 0.3293], ["In", 0.4274, 0.3132, 0.5939], ["O", 0.7575, 0.7074, 0.2016], ["Ti", 0.745, 0.785, 0.0297], ["O", 0.2779, 0.1404, 0.97], ["O", 0.0238, 0.2352, 0.3393], ["Ti", 0.9349, 0.942, 0.502], ["O", 0.6361, 0.5828, 0.3351], ["O", 0.359, 0.1496, 0.6207], ["O", 0.1581, 0.0246, 0.7123], ["Ti", 0.6308, 0.5053, 0.5893], ["O", 0.7606, 0.4679, 0.5152], ["In", 0.2585, 0.9133, 0.8189], ["O", 0.8113, 0.2847, 0.6668], ["O", 0.5847, 0.3587, 0.6824], ["In", 0.0005, 0.552, 0.4854], ["O", 0.925, 0.4726, 0.8841], ["In", 0.0817, 0.5511, 0.9523], ["O", 0.3508, 0.9332, 0.5918], ["O", 0.0339, 0.0269, 0.9294], ["O", 0.1843, 0.4991, 0.8046], ["O", 0.9378, 0.8932, 0.6674], ["O", 0.4561, 0.5793, 0.782], ["In", 0.3215, 0.3952, 0.994], ["In", 0.4565, 0.8919, 0.041], ["In", 0.216, 0.2197, 0.377], ["In", 0.5918, 0.1971, 0.3651], ["O", 0.9582, 0.9753, 0.3441], ["In", 0.4773, 0.6592, 0.4329], ["O", 0.3996, 0.0215, 0.8086], ["O", 0.0043, 0.3956, 0.5874], ["Ti", 0.6684, 0.9942, 0.8361], ["O", 0.7698, 0.2508, 0.3863], ["O", 0.3243, 0.2967, 0.8199], ["O", 0.5865, 0.0357, 0.9708], ["Ti", 0.3955, 0.411, 0.3247], ["In", 0.9453, 0.68, 0.2093], ["O", 0.1383, 0.198, 0.5545], ["O", 0.3892, 0.5656, 0.2932], ["In", 0.7459, 0.7179, 0.398], ["O", 0.228, 0.393, 0.3276], ["O", 0.9871, 0.5258, 0.1148]]}, "run_times": ["r²SCAN and HSE06 on the channel's crystal in our DFT code (8 atoms): 8 s on 16 vCPUs (Intel Xeon).", "melt, quench and vibrations of the glass with PET-MAD, 6 runs (114 atoms): 1,608 to 2,922 s each on 4 vCPUs (AMD EPYC, Intel Xeon).", "r²SCAN relaxation of the glass in our DFT code, 6 runs (114 atoms): 262 to 987 s each on 16 vCPUs (AMD EPYC, Intel Xeon).", "levels of the glass in our DFT code, once with HSE06 and twice with dielectric-dependent PBE0, 6 runs (114 atoms): 445 to 1,328 s each on 16 vCPUs (AMD EPYC, Intel Xeon).", "melt and quench of the insulator on the channel with PET-MAD, 10 runs (286 atoms): 1,519 to 1,803 s each on 16 vCPUs (AMD EPYC).", "r²SCAN relaxation of the stack in our DFT code, 10 runs (382 atoms): 221 to 742 s each on 16 vCPUs (AMD EPYC, Intel Xeon)."]}